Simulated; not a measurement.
{"material": "Si₀.₇₈₁₂₅Ge₀.₂₁₈₇₅/Si₀.₂₅Ge₀.₇₅ on Si₀.₅Ge₀.₅(001)", "family": "junctions of silicon, germanium and tin", "design": {"substrate": "Si0.5Ge0.5", "face": "001", "first": "Si0.78125Ge0.21875", "second": "Si0.25Ge0.75"}, "junction": "Si₀.₇₈₁₂₅Ge₀.₂₁₈₇₅/Si₀.₂₅Ge₀.₇₅ on Si₀.₅Ge₀.₅(001)", "substrate": "Si0.5Ge0.5", "face": "001", "method": "VASP. Each layer is strained to the substrate's lattice and relaxed in r²SCAN+rVV10. Its band edges are HSE06's, plus the shift that spin–orbit coupling gives the valence edge in r²SCAN. A superlattice of the two, relaxed in r²SCAN, lines them up. An alloy's conduction edge is the centre of its lowest unfolded valley. Its valence edge comes from the centre of its cell's three top levels, split again by the standard three-band formula, with its parents' calculated splitting under this strain and the cell's own strength of spin–orbit coupling.", "check_against_measurements": {"summary": "Against 19 measured junctions on (001), the barrier for holes missed by 0.10 eV on average, which passed narrowly. Most were measured by only one laboratory each, 17 have pure silicon as one side, and only three differ in tin, by up to 10%. The four barriers for electrons all join silicon to alloys with at most 35% germanium, so those in germanium-rich or tin alloys are unchecked, as are junctions of germanium with its tin alloys, the (110) face and the gaps.", "properties": {"barrier for holes": {"bar": "met", "least_change_taken_as_resolved": "0.2 eV"}, "barrier for electrons": {"bar": "missed, with only four measured junctions against the six needed, though those were 0.05 eV off on average", "least_change_taken_as_resolved": "0.2 eV"}}}, "limits": "The atoms are at rest and the interfaces abrupt. Each layer is taken as coherent and uniform, whether or not it could be grown so. This method's gaps are mostly too small, by up to about 0.3 eV in cubic III–V compounds, 0.5 in cubic II–VI ones and 0.9 in ZnO, so it can close a narrow gap that is really open. Against the centre of the top levels in cells of 256 atoms, in r²SCAN without spin–orbit coupling, an alloy's valence edge was mostly within 0.04 eV, but up to 0.12 too low in alloys of very unlike anions, whose highest, partly localised level lay up to 0.18 above it. The small cell also mixes the valleys, so the conduction edge can lie 0.3 eV above the cell's lowest level, and is then uncertain by about 0.1.", "definition": "A barrier is the step in energy that a carrier meets in passing from the first layer into the second, as the mean of the superlattice's two interfaces. For electrons it is the second layer's conduction edge less the first's, and for holes the first layer's valence edge less the second's.", "barriers_eV": {"HSE06": {"electrons": 0.404, "holes": -0.36}, "HSE06 with spin–orbit coupling": {"electrons": 0.404, "holes": -0.426}}, "alignment_as_calculated": "of type II, with electrons in the first layer and holes in the second, whose edges lie 0.44 eV apart", "first_layer": {"material": "Si0.78125Ge0.21875", "cell": "one special quasirandom structure of 32 atoms", "unstrained_a_by_Vegards_law_A": 5.48, "mean_strain_in_plane_percent": 1.11, "strain_along_growth_axis_percent": -1.04, "mean_tensile_stress_in_plane_GPa": 2.1, "mean_bond_lengths_A": {"Ge–Ge": 2.443, "Si–Ge": 2.401, "Si–Si": 2.368}, "band_gap_eV": {"HSE06": 0.883, "HSE06 with spin–orbit coupling": 0.87}, "HSE06_valleys_above_conduction_edge_eV": {"Δ": [0.2, 0.21, 0.0], "X": [0.31, 0.3, 0.12], "L": [0.84, 0.84, 0.84, 0.85], "Γ": [2.16]}, "splitting_of_top_two_valence_bands_from_its_parents_under_this_strain_eV": 0.12, "small_cells_own_highest_level_above_the_valence_edge_eV": 0.004, "structure_before_relaxing": {"cell_A": [[7.836, 0.0, 0.0], [0.0, 7.836, 0.0], [0.0, 0.0, 10.847]], "symbols": ["Si", "Si", "Si", "Si", "Si", "Si", "Si", "Si", "Si", "Si", "Ge", "Si", "Si", "Si", "Ge", "Si", "Si", "Si", "Si", "Si", "Si", "Si", "Si", "Ge", "Ge", "Si", "Si", "Si", "Ge", "Ge", "Ge", "Si"], "positions_A": [[0.0, 0.0, 0.678], [1.959, 0.0, 2.034], [1.959, 1.959, 3.39], [0.0, 1.959, 4.745], [0.0, 0.0, 6.101], [1.959, 0.0, 7.457], [1.959, 1.959, 8.813], [0.0, 1.959, 10.169], [0.0, 3.918, 0.678], [1.959, 3.918, 2.034], [1.959, 5.877, 3.39], [0.0, 5.877, 4.745], [0.0, 3.918, 6.101], [1.959, 3.918, 7.457], [1.959, 5.877, 8.813], [0.0, 5.877, 10.169], [3.918, 0.0, 0.678], [5.877, 0.0, 2.034], [5.877, 1.959, 3.39], [3.918, 1.959, 4.745], [3.918, 0.0, 6.101], [5.877, 0.0, 7.457], [5.877, 1.959, 8.813], [3.918, 1.959, 10.169], [3.918, 3.918, 0.678], [5.877, 3.918, 2.034], [5.877, 5.877, 3.39], [3.918, 5.877, 4.745], [3.918, 3.918, 6.101], [5.877, 3.918, 7.457], [5.877, 5.877, 8.813], [3.918, 5.877, 10.169]]}, "structure_after_relaxing": {"cell_A": [[7.836, 0.0, 0.0], [0.0, 7.836, 0.0], [0.0, 0.0, 10.847]], "symbols": ["Si", "Si", "Si", "Si", "Si", "Si", "Si", "Si", "Si", "Si", "Ge", "Si", "Si", "Si", "Ge", "Si", "Si", "Si", "Si", "Si", "Si", "Si", "Si", "Ge", "Ge", "Si", "Si", "Si", "Ge", "Ge", "Ge", "Si"], "positions_A": [[0.001, 0.008, 0.688], [1.952, 0.024, 2.019], [1.953, 1.948, 3.383], [0.004, 1.952, 4.734], [-0.003, 0.007, 6.091], [1.951, 0.021, 7.426], [1.926, 1.952, 8.79], [-0.001, 1.95, 10.173], [-0.003, 3.908, 0.684], [1.933, 3.894, 2.043], [1.949, 5.888, 3.39], [-0.02, 5.885, 4.766], [0.021, 3.912, 6.072], [1.931, 3.898, 7.452], [1.951, 5.885, 8.813], [0.004, 5.884, 10.219], [3.917, -0.014, 0.707], [5.885, -0.0, 2.039], [5.884, 1.952, 3.389], [3.916, 1.932, 4.709], [3.921, 0.012, 6.095], [5.886, 0.026, 7.433], [5.908, 1.927, 8.812], [3.918, 1.93, 10.145], [3.922, 3.932, 0.703], [5.905, 3.917, 2.064], [5.888, 5.883, 3.397], [3.939, 5.904, 4.742], [3.896, 3.908, 6.076], [5.906, 3.893, 7.459], [5.884, 5.911, 8.837], [3.913, 5.905, 10.194]]}}, "second_layer": {"material": "Si0.25Ge0.75", "cell": "one special quasirandom structure of 32 atoms", "unstrained_a_by_Vegards_law_A": 5.596, "mean_strain_in_plane_percent": -0.98, "strain_along_growth_axis_percent": 0.53, "mean_tensile_stress_in_plane_GPa": -1.3, "mean_bond_lengths_A": {"Ge–Ge": 2.431, "Si–Ge": 2.393, "Si–Si": 2.357}, "band_gap_eV": {"HSE06": 0.927, "HSE06 with spin–orbit coupling": 0.848}, "HSE06_valleys_above_conduction_edge_eV": {"Δ": [0.0, 0.0, 0.12], "X": [0.14, 0.12, 0.19], "L": [0.18, 0.19, 0.17, 0.2], "Γ": [0.85]}, "splitting_of_top_two_valence_bands_from_its_parents_under_this_strain_eV": 0.075, "small_cells_own_highest_level_above_the_valence_edge_eV": -0.003, "structure_before_relaxing": {"cell_A": [[7.836, 0.0, 0.0], [0.0, 7.836, 0.0], [0.0, 0.0, 11.296]], "symbols": ["Ge", "Ge", "Ge", "Ge", "Si", "Ge", "Ge", "Ge", "Ge", "Ge", "Ge", "Ge", "Si", "Si", "Ge", "Ge", "Ge", "Ge", "Ge", "Si", "Ge", "Ge", "Ge", "Ge", "Ge", "Ge", "Si", "Ge", "Si", "Ge", "Si", "Si"], "positions_A": [[0.0, 0.0, 0.706], [1.959, 0.0, 2.118], [1.959, 1.959, 3.53], [0.0, 1.959, 4.942], [0.0, 0.0, 6.354], [1.959, 0.0, 7.766], [1.959, 1.959, 9.178], [0.0, 1.959, 10.59], [0.0, 3.918, 0.706], [1.959, 3.918, 2.118], [1.959, 5.877, 3.53], [0.0, 5.877, 4.942], [0.0, 3.918, 6.354], [1.959, 3.918, 7.766], [1.959, 5.877, 9.178], [0.0, 5.877, 10.59], [3.918, 0.0, 0.706], [5.877, 0.0, 2.118], [5.877, 1.959, 3.53], [3.918, 1.959, 4.942], [3.918, 0.0, 6.354], [5.877, 0.0, 7.766], [5.877, 1.959, 9.178], [3.918, 1.959, 10.59], [3.918, 3.918, 0.706], [5.877, 3.918, 2.118], [5.877, 5.877, 3.53], [3.918, 5.877, 4.942], [3.918, 3.918, 6.354], [5.877, 3.918, 7.766], [5.877, 5.877, 9.178], [3.918, 5.877, 10.59]]}, "structure_after_relaxing": {"cell_A": [[7.836, 0.0, 0.0], [0.0, 7.836, 0.0], [0.0, 0.0, 11.252]], "symbols": ["Ge", "Ge", "Ge", "Ge", "Si", "Ge", "Ge", "Ge", "Ge", "Ge", "Ge", "Ge", "Si", "Si", "Ge", "Ge", "Ge", "Ge", "Ge", "Si", "Ge", "Ge", "Ge", "Ge", "Ge", "Ge", "Si", "Ge", "Si", "Ge", "Si", "Si"], "positions_A": [[-0.004, -0.004, 0.704], [1.969, -0.003, 2.115], [1.986, 1.963, 3.552], [-0.0, 1.963, 4.981], [-0.008, -0.012, 6.335], [1.94, -0.006, 7.707], [1.956, 1.989, 9.099], [0.0, 1.967, 10.542], [-0.008, 3.923, 0.709], [1.964, 3.922, 2.11], [1.954, 5.874, 3.535], [-0.024, 5.872, 4.952], [0.017, 3.93, 6.356], [1.965, 3.924, 7.686], [1.986, 5.846, 9.117], [-0.023, 5.87, 10.513], [3.924, -0.035, 0.674], [5.869, -0.026, 2.146], [5.851, 1.967, 3.558], [3.919, 1.989, 4.957], [3.925, 0.019, 6.307], [5.895, -0.029, 7.736], [5.881, 1.963, 9.122], [3.918, 1.963, 10.536], [3.928, 3.953, 0.68], [5.874, 3.945, 2.14], [5.88, 5.87, 3.541], [3.94, 5.846, 4.928], [3.9, 3.901, 6.33], [5.87, 3.945, 7.713], [5.852, 5.871, 9.138], [3.94, 5.873, 10.507]]}}, "superlattice_before_relaxing": {"cell_A": [[7.836, 0.0, 0.0], [0.0, 7.836, 0.0], [0.0, 0.0, 33.147]], "symbols": ["Si", "Si", "Si", "Si", "Si", "Si", "Si", "Si", "Si", "Si", "Ge", "Si", "Si", "Si", "Ge", "Si", "Si", "Si", "Si", "Si", "Si", "Si", "Si", "Ge", "Ge", "Si", "Si", "Si", "Ge", "Ge", "Ge", "Si", "Si", "Si", "Si", "Si", "Si", "Si", "Ge", "Si", "Si", "Si", "Si", "Si", "Ge", "Si", "Si", "Si", "Ge", "Ge", "Ge", "Ge", "Si", "Ge", "Ge", "Ge", "Ge", "Ge", "Ge", "Ge", "Si", "Si", "Ge", "Ge", "Ge", "Ge", "Ge", "Si", "Ge", "Ge", "Ge", "Ge", "Ge", "Ge", "Si", "Ge", "Si", "Ge", "Si", "Si", "Ge", "Ge", "Ge", "Ge", "Ge", "Ge", "Ge", "Ge", "Ge", "Ge", "Ge", "Si", "Ge", "Ge", "Si", "Ge"], "positions_A": [[0.001, 0.008, 0.688], [1.952, 0.024, 2.019], [1.953, 1.948, 3.383], [0.004, 1.952, 4.734], [7.834, 0.007, 6.091], [1.951, 0.021, 7.426], [1.926, 1.952, 8.79], [7.836, 1.95, 10.173], [7.833, 3.908, 0.684], [1.933, 3.894, 2.043], [1.949, 5.888, 3.39], [7.816, 5.885, 4.766], [0.021, 3.912, 6.072], [1.931, 3.898, 7.452], [1.951, 5.885, 8.813], [0.004, 5.884, 10.219], [3.917, 7.823, 0.707], [5.885, 7.836, 2.039], [5.884, 1.952, 3.389], [3.916, 1.932, 4.709], [3.921, 0.012, 6.095], [5.886, 0.026, 7.433], [5.908, 1.927, 8.812], [3.918, 1.93, 10.145], [3.922, 3.932, 0.703], [5.905, 3.917, 2.064], [5.888, 5.883, 3.397], [3.939, 5.904, 4.742], [3.896, 3.908, 6.076], [5.906, 3.893, 7.459], [5.884, 5.911, 8.837], [3.913, 5.905, 10.194], [0.001, 0.008, 11.535], [1.952, 0.024, 12.865], [1.953, 1.948, 14.229], [0.004, 1.952, 15.581], [7.833, 3.908, 11.531], [1.933, 3.894, 12.89], [1.949, 5.888, 14.237], [7.816, 5.885, 15.612], [3.917, 7.823, 11.553], [5.885, 7.836, 12.886], [5.884, 1.952, 14.235], [3.916, 1.932, 15.556], [3.922, 3.932, 11.549], [5.905, 3.917, 12.911], [5.888, 5.883, 14.243], [3.939, 5.904, 15.588], [7.832, 7.832, 16.974], [1.969, 7.833, 18.385], [1.986, 1.963, 19.822], [7.836, 1.963, 21.25], [7.828, 7.824, 22.605], [1.94, 7.83, 23.977], [1.956, 1.989, 25.369], [0.0, 1.967, 26.812], [7.828, 3.923, 16.979], [1.964, 3.922, 18.38], [1.954, 5.874, 19.805], [7.812, 5.872, 21.222], [0.017, 3.93, 22.626], [1.965, 3.924, 23.956], [1.986, 5.846, 25.387], [7.813, 5.87, 26.783], [3.924, 7.801, 16.944], [5.869, 7.81, 18.415], [5.851, 1.967, 19.828], [3.919, 1.989, 21.226], [3.925, 0.019, 22.576], [5.895, 7.808, 24.006], [5.881, 1.963, 25.392], [3.918, 1.963, 26.806], [3.928, 3.953, 16.95], [5.874, 3.945, 18.41], [5.88, 5.87, 19.811], [3.94, 5.846, 21.198], [3.9, 3.901, 22.599], [5.87, 3.945, 23.983], [5.852, 5.871, 25.408], [3.94, 5.873, 26.777], [7.832, 7.832, 28.226], [1.969, 7.833, 29.637], [1.986, 1.963, 31.074], [7.836, 1.963, 32.502], [7.828, 3.923, 28.231], [1.964, 3.922, 29.631], [1.954, 5.874, 31.056], [7.812, 5.872, 32.474], [3.924, 7.801, 28.196], [5.869, 7.81, 29.667], [5.851, 1.967, 31.08], [3.919, 1.989, 32.478], [3.928, 3.953, 28.202], [5.874, 3.945, 29.662], [5.88, 5.87, 31.063], [3.94, 5.846, 32.45]]}, "superlattice_after_relaxing": {"cell_A": [[7.836, 0.0, 0.0], [0.0, 7.836, 0.0], [0.0, 0.0, 33.147]], "symbols": ["Si", "Si", "Si", "Si", "Si", "Si", "Si", "Si", "Si", "Si", "Ge", "Si", "Si", "Si", "Ge", "Si", "Si", "Si", "Si", "Si", "Si", "Si", "Si", "Ge", "Ge", "Si", "Si", "Si", "Ge", "Ge", "Ge", "Si", "Si", "Si", "Si", "Si", "Si", "Si", "Ge", "Si", "Si", "Si", "Si", "Si", "Ge", "Si", "Si", "Si", "Ge", "Ge", "Ge", "Ge", "Si", "Ge", "Ge", "Ge", "Ge", "Ge", "Ge", "Ge", "Si", "Si", "Ge", "Ge", "Ge", "Ge", "Ge", "Si", "Ge", "Ge", "Ge", "Ge", "Ge", "Ge", "Si", "Ge", "Si", "Ge", "Si", "Si", "Ge", "Ge", "Ge", "Ge", "Ge", "Ge", "Ge", "Ge", "Ge", "Ge", "Ge", "Si", "Ge", "Ge", "Si", "Ge"], "positions_A": [[-0.01, 0.003, 0.711], [1.957, 0.025, 2.012], [1.952, 1.947, 3.385], [0.008, 1.951, 4.743], [7.835, 0.005, 6.094], [1.95, 0.021, 7.43], [1.924, 1.951, 8.79], [7.837, 1.947, 10.174], [7.827, 3.916, 0.725], [1.94, 3.897, 2.052], [1.959, 5.893, 3.393], [7.818, 5.887, 4.762], [0.023, 3.915, 6.073], [1.929, 3.899, 7.456], [1.949, 5.886, 8.817], [0.006, 5.886, 10.226], [3.93, 7.863, 0.702], [5.881, 7.843, 2.057], [5.886, 1.952, 3.409], [3.912, 1.93, 4.717], [3.92, 0.013, 6.104], [5.887, 0.026, 7.435], [5.91, 1.926, 8.815], [3.916, 1.928, 10.143], [3.929, 3.891, 0.706], [5.898, 3.914, 2.086], [5.879, 5.886, 3.406], [3.938, 5.907, 4.755], [3.894, 3.907, 6.082], [5.909, 3.894, 7.462], [5.885, 5.914, 8.842], [3.91, 5.905, 10.196], [0.004, 0.011, 11.543], [1.956, 0.026, 12.877], [1.955, 1.955, 14.242], [-0.011, 1.949, 15.566], [7.834, 3.905, 11.526], [1.928, 3.89, 12.888], [1.946, 5.879, 14.237], [7.807, 5.886, 15.599], [3.913, 7.823, 11.553], [5.879, 7.836, 12.88], [5.879, 1.953, 14.224], [3.927, 1.959, 15.562], [3.92, 3.931, 11.549], [5.907, 3.916, 12.901], [5.888, 5.881, 14.229], [3.945, 5.876, 15.573], [7.821, 7.846, 16.972], [1.965, 7.846, 18.379], [1.98, 1.965, 19.826], [7.836, 1.964, 21.259], [7.828, 7.819, 22.602], [1.94, 7.828, 23.973], [1.956, 1.992, 25.363], [0.002, 1.973, 26.811], [7.824, 3.908, 16.944], [1.956, 3.908, 18.365], [1.953, 5.872, 19.782], [7.813, 5.871, 21.209], [0.017, 3.934, 22.623], [1.966, 3.926, 23.951], [1.987, 5.843, 25.384], [7.815, 5.864, 26.781], [3.931, 7.837, 16.948], [5.869, 7.821, 18.425], [5.855, 1.972, 19.838], [3.917, 1.991, 21.225], [3.926, 0.016, 22.57], [5.896, 7.805, 24.003], [5.882, 1.965, 25.389], [3.918, 1.964, 26.803], [3.929, 3.916, 16.945], [5.879, 3.933, 18.399], [5.88, 5.865, 19.796], [3.939, 5.843, 21.183], [3.899, 3.904, 22.594], [5.869, 3.947, 23.977], [5.852, 5.869, 25.406], [3.94, 5.871, 26.773], [7.836, 7.83, 28.213], [1.965, 7.828, 29.631], [1.991, 1.954, 31.072], [7.83, 1.961, 32.483], [7.83, 3.925, 28.245], [1.974, 3.926, 29.644], [1.956, 5.882, 31.071], [7.806, 5.876, 32.484], [3.922, 7.798, 28.189], [5.875, 7.806, 29.648], [5.848, 1.952, 31.066], [3.926, 1.932, 32.474], [3.929, 3.955, 28.201], [5.866, 3.948, 29.672], [5.881, 5.884, 31.064], [3.949, 5.906, 32.463]]}, "run_times": ["r²SCAN+rVV10 relaxation of a strained layer in VASP, 2 runs (32 atoms): 848 to 1,625 s each on 16 vCPUs (AMD EPYC).", "r²SCAN and HSE06 levels of a strained layer in VASP, 2 runs (32 atoms): 970 to 2,320 s each on 16 vCPUs (AMD EPYC).", "r²SCAN levels of a strained layer, without and with spin–orbit coupling, in VASP, 2 runs (32 atoms): 322 to 577 s each on 16 vCPUs (AMD EPYC, Intel Xeon).", "r²SCAN relaxation of the superlattice in VASP (96 atoms): 1,129 s on 60 vCPUs (Intel Xeon)."]}